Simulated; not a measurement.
{"formula": "Li3Sc2AlS6", "space_group": "C2/m", "property": "electric field gradients and quadrupole couplings", "method": {"name": "r²SCAN", "program": "dft", "known_error": "In our tests on 74 crystals, 83 quadrupole couplings of various elements lay typically 10% from the measured ones, and within 25% four times in five, though small ones can be far off."}, "notes": ["The gradients are for atoms at rest. Vzz is the tensor's principal value of largest size. A coupling is the size of eQVzz/h, for the isotope's tabulated quadrupole moment Q (Stone, IAEA, INDC(NDS)-0833, 2021). A site's number counts its element's sites in the structure's order.", "The remaining notes are on the crystal's structure and ground state.", "The gap in r²SCAN is typically 20 to 30% too narrow, by our tests."], "values": {"sites": {"Li1": {"Vzz_1e21_V_per_m2": 0.058, "asymmetry": 0.12, "isotope": "7Li", "quadrupole_coupling_size_MHz": 0.056, "highest_NQR_line_MHz": 0.028}, "Li2": {"Vzz_1e21_V_per_m2": -0.029, "asymmetry": 0.09, "isotope": "7Li", "quadrupole_coupling_size_MHz": 0.028, "highest_NQR_line_MHz": 0.014}, "Sc": {"Vzz_1e21_V_per_m2": 0.37, "asymmetry": 0.2, "isotope": "45Sc", "quadrupole_coupling_size_MHz": 1.96, "highest_NQR_line_MHz": 0.418}, "Al": {"Vzz_1e21_V_per_m2": -0.31, "asymmetry": 0.42, "Vzz_axis": "along c", "isotope": "27Al", "quadrupole_coupling_size_MHz": 1.09, "highest_NQR_line_MHz": 0.318}, "S1": {"Vzz_1e21_V_per_m2": 3.11, "asymmetry": 0.1, "isotope": "33S", "quadrupole_coupling_size_MHz": 5.21, "highest_NQR_line_MHz": 2.61}, "S2": {"Vzz_1e21_V_per_m2": 2.97, "asymmetry": 0.05, "isotope": "33S", "quadrupole_coupling_size_MHz": 4.99, "highest_NQR_line_MHz": 2.5}}}, "structure": {"cell": {"a": 6.291, "b": 10.898, "c": 6.407, "beta": 109.07}, "sites": [["Li", "2a", 0, 0, 0], ["Li", "4g", 0, 0.3359, 0], ["Sc", "4h", 0, 0.1669, 0.5], ["Al", "2d", 0, 0.5, 0.5], ["S", "4i", 0.2598, 0, 0.7322], ["S", "8j", 0.2372, 0.3409, 0.7349]], "relaxed_in": "r²SCAN", "starting_structure": "a calculated one from the Alexandria database"}, "ground_state": {"method": "r²SCAN", "program": "dft", "energy_above_hull_meV_per_atom": 44, "magnetic_order": "none"}, "notes_on_the_results": {"notes": ["By Löwdin's projections, Al's p orbital along the axis of Vzz holds 0.58 electrons, and the two across it 0.57 each on average. These counts move charge from anions to cations, so they compare only between sites with like neighbours, and to about 0.03 electron. In our tests an imbalance of under 0.2 electron followed the gradient poorly."]}, "run_times": {"this_property": ["r²SCAN single point with electric field gradients (12 atoms, 192 k-points): 23 s on 4 vCPUs (Intel Xeon).", "r²SCAN single point (12 atoms, 192 k-points): 26 s on 4 vCPUs (Intel Xeon).", "Together these used 3.3 vCPU-minutes."]}}